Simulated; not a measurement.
{"formula": "SrIr2Ga9", "space_group": "P6/mmm", "property": "Mössbauer parameters", "of": {"nucleus": "193Ir"}, "method": {"name": "r²SCAN", "program": "dft", "known_error": "These runs use's own PAW data, which differ from the ground state's."}, "notes": ["Spin–orbit coupling is left out, which can move the gradients at and beside Ir. In our tests it moved some heavy elements' by next to nothing, and Bi's in Bi₂Se₃ by over half.", "The line was fitted to shifts from −2.26 to +0.26 mm/s, so one outside that range may be further off."], "caution": "Some of these results are doubtful; see the notes after them.", "values": {"sites": {"Ir": {"isomer_shift_mm_per_s": 0.29, "quadrupole_splitting_mm_per_s": 0.18}}}, "structure": {"cell": {"a": 8.127, "c": 3.931}, "sites": [["Sr", "1a", 0, 0, 0], ["Ir", "2c", "1/3", "2/3", 0], ["Ga", "3f", 0.5, 0, 0], ["Ga", "6m", 0.2033, 0.4066, 0.5]], "relaxed_in": "r²SCAN", "starting_structure": "a calculated one from the Alexandria database"}, "ground_state": {"method": "r²SCAN", "program": "dft", "energy_above_hull_meV_per_atom": 35, "magnetic_order": "none"}, "notes_on_the_results": {"notes": ["The parameters are for atoms at rest. Velocities are for the γ ray of 73 keV. The splitting has the sign of eQVzz, for the ground level's tabulated quadrupole moment Q of +751 mb (Stone, IAEA, INDC(NDS)-0833, 2021).", "At Ir, a coarser mesh of k-points changes the quadrupole splitting by 0.06 mm/s.", "So its gradient, in 10²¹ V/m², isn't given as a value: Vzz = +1.20 along c and η = 0.", "By Löwdin's projections in the DFT code, Ir's d orbitals hold 8.08 electrons, and dxy + dx²−y² − (dxz + dyz)/2 − dz² is −0.14, with z along the axis of Vzz. These counts move charge from anions to cations, so they compare only between sites with like neighbours, and to about 0.03 electron. A positive imbalance makes Vzz more positive, but uneven p orbitals, which aren't counted, often outweigh it.", "The isomer shift is against Ir metal, from the density at the nucleus by a straight line that is fitted to the measured shifts of 7 sites. So few sites make the known error itself unsure, and five of them are complex ions, which we calculated in salts of our own choice."]}, "run_times": {"this_property": ["r²SCAN single point with electric field gradients (12 atoms, 1,024 k-points): 51 s on 4 vCPUs (Intel Xeon).", "r²SCAN single point with electric field gradients on a coarser k-mesh as a check (12 atoms, 468 k-points): 16 s on 4 vCPUs (Intel Xeon).", "r²SCAN single point (12 atoms, 468 k-points): 31 s on 4 vCPUs (AMD EPYC).", "Together these used 6.5 vCPU-minutes."]}}